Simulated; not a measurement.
{"formula": "Ge3Ir2Te3", "space_group": "R-3", "property": "refractive index and optical absorption", "method": {"name": "r²SCAN by independent particles, moved to HSE06's gap, without excitons, local fields, phonons or spin–orbit coupling", "program": "dft", "known_error": "In our tests on 54 crystals with direct gaps over 1.2 eV, it missed the refractive index measured below the gap by 3% on average, while Abbe numbers were about a quarter too high, and absorption near the edge was often only half the measured."}, "notes": ["The onsets share the error of HSE06's gap. In our tests on nine compounds of Pd, Pt or Ir without moments, none an oxide, fluoride or chloride, HSE06 missed the measured gap by 0.3 eV on average, either way."], "caution": "Some of these results are doubtful; see the notes after them.", "values": {"refractive_index_at_long_wavelengths": 3.85, "electronic_permittivity": 14.8, "refractive_index_at_589_nm": 4.71, "birefringence_at_long_wavelengths": 0.001, "birefringence_at_589_nm": 0.004, "abbe_number": null, "onset_of_direct_absorption_at_1_per_μm_eV": 1.34, "onset_above_band_gap_eV": 0.09, "onset_of_direct_absorption_at_10_per_μm_eV": 2.28, "direct_absorption_at_589_nm_per_μm": 4.9, "efficiency_of_an_ideal_solar_cell_0.5_μm_thick_by_direct_absorption_percent": 29.5}, "structure": {"cell": {"a": 12.724, "c": 15.642}, "sites": [["Ge", "18f", 0.0012, 0.1643, 0.3399], ["Ge", "18f", 0.0555, 0.7858, 0.9452], ["Ir", "6c", 0, 0, 0.2576], ["Ir", "18f", 0.0015, 0.4972, 0.7454], ["Te", "18f", 0.0225, 0.1847, 0.8341], ["Te", "18f", 0.0515, 0.5972, 0.0982]], "relaxed_in": "r²SCAN", "starting_structure": "a calculated one from the Alexandria database"}, "ground_state": {"method": "r²SCAN", "program": "dft", "energy_above_hull_meV_per_atom": 0, "magnetic_order": "none"}, "notes_on_the_results": {"notes": ["Every transition is moved up by 0.39 eV, which makes the least direct gap 1.25 eV, as in HSE06. That is also its band gap.", "The transition across r²SCAN's least direct gap, at Γ, is allowed: its Kane energy 2|p|²/m is 3.56 eV, as a mean over polarisations (5.3 across c and 0.00 along c). That is summed over the 2 transitions within about 0.03 eV of the lowest. Another strong transition lies only 0.05 eV higher, and isn't counted.", "The polarisations' onsets lie close together: their spread, from where one reaches 1 per μm to where all do, is 0.04 eV.", "Up to 8 eV, the mean ε₂, smoothed by 0.1 eV, has a peak of 26 at 3.5 eV.", "Light of 589 nm lies above the direct gap, so the index there is the real part of a complex one, which we haven't tested and which can change fast with the wavelength. The mean index rises by 0.8875 from 656 to 486 nm, for an Abbe number of 4.2, which doesn't count, since the crystal absorbs at or near those wavelengths.", "Sunlight (AM1.5G) offers 37.6 mA/cm² above the band gap of 1.25 eV, of which a film 500 nm thick on a mirror, with no reflection at its front, absorbs 33.7. With only the radiative loss of a perfect absorber with that gap, a film's efficiency would be 29.5%.", "The remaining notes are on the crystal's structure and ground state.", "Without spin–orbit coupling, a narrow gap in r²SCAN of a compound of Sb, Te, Hg or Tl can be too wide as well as too narrow."]}, "run_times": {"this_property": ["HSE06 single point (32 atoms, 2×2×2 k-mesh): 25 s on 16 vCPUs (AMD EPYC).", "HSE06 single point (32 atoms, 2×2×2 k-mesh): 2.6 min on 16 vCPUs (AMD EPYC).", "r²SCAN single point with independent-particle optics (32 atoms, 54 k-points, 424 bands, k·p interpolation between the k-points): 88 s on 16 vCPUs (AMD EPYC).", "r²SCAN single point with independent-particle optics (32 atoms, 54 k-points, 1 k-point for the optics, 86 empty bands): 41 s on 16 vCPUs (AMD EPYC).", "Together these used 83 vCPU-minutes."]}}